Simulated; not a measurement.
{"formula": "ZnCr2PaO8", "space_group": "F222", "property": "band gap", "method": {"name": "HSE06, without phonons or spin–orbit coupling, but for the values that name the coupling", "program": "dft", "known_error": "In our tests on 44 magnetic insulators of 3d metals, HSE06 missed the measured gap, mostly an edge of absorption, by 0.7 eV on average, and was usually too wide."}, "notes": ["The least direct gap is taken within one spin.", "HSE06 can hold up moments and open a false gap in a compound that is really a metal, as many with one d electron or a mixed valence are.", "That is with the moments along c, and is only an estimate, since a magnet's band edges may be other states in the two methods.", "Coordinates of k are in the reciprocal axes of the conventional cell.", "The remaining notes are on the crystal's structure and ground state.", "Few compounds of Pa have been made, so a missing competing phase is likelier than usual.", "r²SCAN+U can choose the wrong magnetic order, or give one to a crystal that really has none.", "With a U, an order of the d orbitals can distort a crystal far more than it really does."], "values": {"band_gap_eV": 2.14, "gap_type": "indirect", "valence_top_at": "zone-boundary point k = (0, 1, 1)", "conduction_bottom_at": "Γ", "least_direct_gap_eV": 2.2, "least_direct_gap_at": "zone-boundary point k = (0, 0, 1)", "band_gap_with_spin_orbit_eV": 2.13, "sizes_of_the_largest_moments_within_atomic_spheres_μB": {"Cr": 1.49}}, "structure": {"cell": {"a": 6.387, "b": 9.67, "c": 9.682}, "sites": [["Zn", "4a", 0, 0, 0], ["Cr", "4b", 0, 0, 0.5], ["Cr", "4d", 0.25, 0.25, 0.75], ["Pa", "4c", 0.25, 0.25, 0.25], ["O", "16k", 0.077, 0.1512, 0.8413], ["O", "16k", 0.1771, 0.0986, 0.4046]], "relaxed_in": "r²SCAN+U (U = 1 eV on Cr)", "starting_structure": "a calculated one from the Alexandria database"}, "ground_state": {"method": "r²SCAN+U", "program": "dft", "energy_above_hull_meV_per_atom": 181, "band_gap_eV": 0.57, "band_gap_with_spin_orbit_eV": 0.56, "magnetic_order": "ferromagnetic"}, "notes_on_the_results": {"notes": ["Both edges belong to the majority spin.", "The gap with spin–orbit coupling is HSE06's, less the 0.01 eV that the coupling takes from the gap in r²SCAN+U on this structure.", "The coupling changes the ground state's gap by at most a third, and on average narrows its direct gaps by under a third of the least one, so the bands are taken not to be inverted by it.", "The remaining notes are on the crystal's structure and ground state.", "The crystal's relaxation began in space group I-4m2 with 12 atoms in the primitive cell, and didn't keep that symmetry."]}, "run_times": {"this_property": ["HSE06 single point with band energies (12 atoms, 45 k-points, bands at 7 k-points, spin-polarised): 4.7 min on 16 vCPUs (Intel Xeon)."]}}